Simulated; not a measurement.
{"formula": "SrMgZrPt2", "space_group": "I-4m2", "property": "orbital make-up of the electronic states", "method": {"name": "r²SCAN, with Löwdin's projections of the states", "program": "our DFT code", "known_error": "In our tests on 61 crystals, our DFT code and VASP agreed within 0.05 eV on a centre and 1 point on a share nine times in ten, but another choice of orbitals often changes a share by 10 to 60% of itself, and typically moves a centre by 0.1 eV, or by 0.3 for an early metal's d and 0.7 for a metal's p."}, "notes": ["Our DFT code projects the states on free atoms' orbitals, made orthogonal by Löwdin's method, and our own script averages over energy, so counts and shares are approximate.", "A shell's centre is the mean energy of the middle 80% of its filled states, over all its element's atoms, and its marks are the means around their 10% and 90% points. Its count includes its share of the bonds, so a formally empty shell has one too.", "Energies are from the Fermi level, and states are counted down to −12 eV, or −17 for Zr 4d. A shell may have gaps between its marks, so its centre is a mean and needn't be a level. Weight in a distant band can pull a mark far out, and the centre too.", "Densities of states are of both spins, and are converged to about 5%, except beside narrow peaks and in dips. Those at the Fermi level are averaged over about 0.1 eV, so beside a steep edge they take in its tail.", "The rest of the states lies in shells that aren't named, such as most elements' outer s, or in no orbital, as between the atoms. Most metals' empty p shells aren't projected on, so their neighbours' counts and shares take in part of that weight.", "The empty d shell of Sr is projected on for the shares, and not for the counts.", "The d shell of Sr is wide enough to take in part of the neighbours' states, so its weight at the Fermi level can be too high.", "These states are calculated without spin–orbit coupling, which would split Pt 5d."], "structure": {"cell": {"a": 4.393, "c": 11.767}, "sites": [["Sr", "2a", 0, 0, 0], ["Mg", "2c", 0, 0.5, 0.25], ["Zr", "2d", 0, 0.5, 0.75], ["Pt", "4e", 0, 0, 0.385]], "relaxed_in": "r²SCAN", "starting_structure": "a calculated one from the Alexandria database"}, "values": {"filled_shells": {"Zr 4d": {"electrons_per_atom": 3.2, "centre_eV": -2.64, "lower_mark_eV": -4.7, "upper_mark_eV": -0.3}, "Pt 5d": {"electrons_per_atom": 9.2, "centre_eV": -3.75, "lower_mark_eV": -4.7, "upper_mark_eV": -2.8}}, "states_at_the_fermi_level_per_eV_per_atom": 0.75, "mean_states_per_eV_per_atom_in_ranges_from_the_fermi_level": {"−1.5 to 0 eV": 0.41, "−0.3 to 0 eV": 0.46, "0 to 0.3 eV": 0.97, "0 to 1.5 eV": 0.75}, "shares_at_the_fermi_level_percent": {"Zr 4d": 38, "Sr 4d": 15, "Pt 5d": 11, "the rest": 36}, "states_at_the_fermi_level_per_eV_per_atom_of_its_element": {"Sr 4d": 0.55, "Zr 4d": 1.42, "Pt 5d": 0.2}}, "ground_state": {"method": "r²SCAN", "program": "our DFT code", "energy_above_hull_meV_per_atom": 87, "magnetic_order": "none"}, "notes_on_the_results": {"notes": ["Within 1.5 eV of the Fermi level the density of states, per eV and atom and averaged over about 0.1 eV, is highest (1.24) at +0.40 eV. It stays above half of that from −0.08 to +0.62 eV. Within 1.5 eV of the Fermi level it is lowest (0.29) at −1.20 eV."]}, "run_times": {"this_property": ["Our DFT code, r²SCAN single point with density of states, 2 runs (5 atoms, 9×9×9 k-mesh, 16×16×16 k-mesh for the density of states): 2.0 to 2.1 min each on 4 vCPUs (Intel Xeon).", "Of these, the runs added for the analysis of the shells (methods run: r²SCAN) used 8.5 vCPU-minutes.", "Of these, the runs added for the analysis of the Fermi level (methods run: r²SCAN) used 7.9 vCPU-minutes.", "A calculation may also rest on runs that weren't added for it."]}}